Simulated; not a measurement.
{"material": "amorphous Sn₀.₉Hf₀.₁O₁.₂₂N₀.₅₂ on GaN", "family": "amorphous insulators on GaN and silicon carbide", "design": {"channel": "GaN", "host": "Sn", "guest": "Hf", "share": 0.1, "nitrogen": 0.3}, "what": "one periodic stack of amorphous Sn₀.₉Hf₀.₁O₁.₂₂N₀.₅₂ and GaN(0001), with two interfaces", "formula": "Ga120Hf4Sn38H18N144O57", "method": "Quenched from the melt with the learned potential PET-MAD, and partly relaxed in r²SCAN with the channel's inner planes held. The barriers use this stack's line-up, HSE06 edges for the channel, and dielectric-dependent PBE0 edges for the vibrating glass. The channel is two mirrored halves, whose backs are capped with hydrogen and face each other across a gap.", "check_against_measurements": {"summary": "Barriers for holes were compared with 18 photoemission values from three groups, mostly of simple oxides on GaN. A change of insulator within one group's values was 0.63 eV off, against 1.03 eV for predicting no change, but among the metal oxides alone it was hardly better than predicting no change. Barriers for electrons failed the same check (1.6 eV off, no better than no change), and oxynitrides, the interface's own dipole and the other properties are unchecked.", "properties": {"barrier for holes": {"bar": "missed, with an error in a change of 0.63 eV, where 0.5 was allowed and predicting no change gives 1.03", "least_change_taken_as_resolved": "0.65 eV"}}, "failed": {"barrier for electrons": "an error in a change of 1.63 eV, against a bar of 0.50 and 1.60 for predicting no change"}}, "caveats": ["The hybrid's gaps of these glasses can miss those of real films by about 2 eV either way. Silica's is 9.9 eV against a measured 8.9 (Afanas'ev and Stesmans, 2000), and MgO's barriers on GaN are 2.3 eV for holes and 0.1 for electrons, against a measured 1.2 and 2.8 (Supardan and colleagues, 2019)."], "caution": "Some of these results are doubtful; see the notes after them.", "quench_ps": 13.8, "barriers_ev": {"electrons": -0.264, "holes": -0.388}, "r2scan_gap_at_one_k_point_ev": 0.962, "largest_force_left_ev_angstrom": 0.137, "structure_from_learned_potential": {"lattice_angstrom": [[9.567, 5.524, 0.0], [-9.567, 5.524, 0.0], [0.0, 0.0, 46.98]], "sites_fractional": [["Ga", 0.0043, 0.5064, 0.5935], ["Ga", 0.1714, 0.8359, 0.5949], ["Ga", 0.0034, 0.0023, 0.6004], ["Ga", 0.1679, 0.3349, 0.5974], ["Ga", 0.3358, 0.6665, 0.5983], ["Ga", 0.3341, 0.167, 0.5994], ["Ga", 0.504, 0.5001, 0.5963], ["Ga", 0.6686, 0.8347, 0.5988], ["Ga", 0.5046, 0.999, 0.5998], ["Ga", 0.6651, 0.3329, 0.5998], ["Ga", 0.8398, 0.6684, 0.5985], ["Ga", 0.8356, 0.1708, 0.597], ["N", 0.1735, 0.6705, 0.582], ["N", 0.3402, 0.0041, 0.5841], ["N", 0.1671, 0.1667, 0.5846], ["N", 0.335, 0.4985, 0.5835], ["N", 0.5029, 0.8333, 0.5839], ["N", 0.4995, 0.3315, 0.5837], ["N", 0.6731, 0.67, 0.5842], ["N", 0.8368, 0.0028, 0.5849], ["N", 0.6682, 0.1681, 0.5843], ["N", 0.832, 0.5001, 0.5838], ["N", 0.003, 0.8374, 0.5838], ["N", 0.0017, 0.3355, 0.5832], ["Ga", 0.1687, 0.6677, 0.5412], ["Ga", 0.3355, 0.0016, 0.5426], ["Ga", 0.1668, 0.166, 0.5429], ["Ga", 0.3335, 0.4998, 0.5422], ["Ga", 0.5004, 0.8337, 0.5427], ["Ga", 0.4997, 0.3325, 0.5425], ["Ga", 0.6679, 0.6677, 0.5425], ["Ga", 0.834, 0.0, 0.5429], ["Ga", 0.6662, 0.1668, 0.5428], ["Ga", 0.8316, 0.4997, 0.5422], ["Ga", 0.9999, 0.8342, 0.5424], ["Ga", 0.0002, 0.3328, 0.5417], ["N", 0.0, 0.5, 0.5283], ["N", 0.1667, 0.8333, 0.5283], ["N", 0.0, 0.0, 0.5283], ["N", 0.1667, 0.3333, 0.5283], ["N", 0.3333, 0.6667, 0.5283], ["N", 0.3333, 0.1667, 0.5283], ["N", 0.5, 0.5, 0.5283], ["N", 0.6667, 0.8333, 0.5283], ["N", 0.5, 0.0, 0.5283], ["N", 0.6667, 0.3333, 0.5283], ["N", 0.8333, 0.6667, 0.5283], ["N", 0.8333, 0.1667, 0.5283], ["Ga", 0.0, 0.5, 0.4867], ["Ga", 0.1667, 0.8333, 0.4867], ["Ga", 0.0, 0.0, 0.4867], ["Ga", 0.1667, 0.3333, 0.4867], ["Ga", 0.3333, 0.6667, 0.4867], ["Ga", 0.3333, 0.1667, 0.4867], ["Ga", 0.5, 0.5, 0.4867], ["Ga", 0.6667, 0.8333, 0.4867], ["Ga", 0.5, 0.0, 0.4867], ["Ga", 0.6667, 0.3333, 0.4867], ["Ga", 0.8333, 0.6667, 0.4867], ["Ga", 0.8333, 0.1667, 0.4867], ["N", 0.1667, 0.6667, 0.473], ["N", 0.3333, 1.0, 0.473], ["N", 0.1667, 0.1667, 0.473], ["N", 0.3333, 0.5, 0.473], ["N", 0.5, 0.8333, 0.473], ["N", 0.5, 0.3333, 0.473], ["N", 0.6667, 0.6667, 0.473], ["N", 0.8333, 1.0, 0.473], ["N", 0.6667, 0.1667, 0.473], ["N", 0.8333, 0.5, 0.473], ["N", 0.0, 0.8333, 0.473], ["N", 1.0, 0.3333, 0.473], ["Ga", 0.1667, 0.6667, 0.4314], ["Ga", 0.3333, 1.0, 0.4314], ["Ga", 0.1667, 0.1667, 0.4314], ["Ga", 0.3333, 0.5, 0.4314], ["Ga", 0.5, 0.8333, 0.4314], ["Ga", 0.5, 0.3333, 0.4314], ["Ga", 0.6667, 0.6667, 0.4314], ["Ga", 0.8333, 1.0, 0.4314], ["Ga", 0.6667, 0.1667, 0.4314], ["Ga", 0.8333, 0.5, 0.4314], ["Ga", 0.0, 0.8333, 0.4314], ["Ga", 1.0, 0.3333, 0.4314], ["N", 0.0, 0.5, 0.4178], ["N", 0.1667, 0.8333, 0.4178], ["N", 0.0, 0.0, 0.4178], ["N", 0.1667, 0.3333, 0.4178], ["N", 0.3333, 0.6667, 0.4178], ["N", 0.3333, 0.1667, 0.4178], ["N", 0.5, 0.5, 0.4178], ["N", 0.6667, 0.8333, 0.4178], ["N", 0.5, 0.0, 0.4178], ["N", 0.6667, 0.3333, 0.4178], ["N", 0.8333, 0.6667, 0.4178], ["N", 0.8333, 0.1667, 0.4178], ["Ga", 0.0, 0.5, 0.3761], ["Ga", 0.1667, 0.8333, 0.3761], ["Ga", 0.0, 0.0, 0.3761], ["Ga", 0.1667, 0.3333, 0.3761], ["Ga", 0.3333, 0.6667, 0.3761], ["Ga", 0.3333, 0.1667, 0.3761], ["Ga", 0.5, 0.5, 0.3761], ["Ga", 0.6667, 0.8333, 0.3761], ["Ga", 0.5, 0.0, 0.3761], ["Ga", 0.6667, 0.3333, 0.3761], ["Ga", 0.8333, 0.6667, 0.3761], ["Ga", 0.8333, 0.1667, 0.3761], ["N", 0.1667, 0.6667, 0.3625], ["N", 0.3333, 1.0, 0.3625], ["N", 0.1667, 0.1667, 0.3625], ["N", 0.3333, 0.5, 0.3625], ["N", 0.5, 0.8333, 0.3625], ["N", 0.5, 0.3333, 0.3625], ["N", 0.6667, 0.6667, 0.3625], ["N", 0.8333, 1.0, 0.3625], ["N", 0.6667, 0.1667, 0.3625], ["N", 0.8333, 0.5, 0.3625], ["N", 0.0, 0.8333, 0.3625], ["N", 1.0, 0.3333, 0.3625], ["H", 0.3333, 1.0, 0.3408], ["H", 0.1667, 0.1667, 0.3408], ["H", 0.3333, 0.5, 0.3408], ["H", 0.5, 0.8333, 0.3408], ["H", 0.6667, 0.6667, 0.3408], ["H", 0.6667, 0.1667, 0.3408], ["H", 0.8333, 0.5, 0.3408], ["H", 0.0, 0.8333, 0.3408], ["H", 1.0, 0.3333, 0.3408], ["Ga", 0.002, 0.5003, 0.9971], ["Ga", 0.1674, 0.8318, 0.0003], ["Ga", 0.0009, 0.0004, 0.0013], ["Ga", 0.1626, 0.3308, 0.0001], ["Ga", 0.3334, 0.6626, 0.9992], ["Ga", 0.33, 0.162, 0.999], ["Ga", 0.5002, 0.4973, 0.0002], ["Ga", 0.6646, 0.8292, 0.9996], ["Ga", 0.5012, 0.0001, 0.0011], ["Ga", 0.6678, 0.334, 0.9998], ["Ga", 0.8325, 0.6622, 0.9995], ["Ga", 0.8314, 0.1655, 0.0009], ["N", 0.1685, 0.6661, 0.0134], ["N", 0.3339, 0.9983, 0.0141], ["N", 0.1647, 0.1657, 0.0146], ["N", 0.3334, 0.4971, 0.0135], ["N", 0.5004, 0.831, 0.0135], ["N", 0.4984, 0.3306, 0.0134], ["N", 0.6664, 0.6645, 0.0134], ["N", 0.8304, 0.996, 0.0136], ["N", 0.666, 0.1666, 0.0139], ["N", 0.8369, 0.5006, 0.0134], ["N", 0.9989, 0.8306, 0.013], ["N", 0.9968, 0.3327, 0.0137], ["Ga", 0.1667, 0.6661, 0.0547], ["Ga", 0.3334, 0.0001, 0.0552], ["Ga", 0.1669, 0.167, 0.0554], ["Ga", 0.3334, 0.4997, 0.055], ["Ga", 0.4999, 0.8325, 0.055], ["Ga", 0.4996, 0.3327, 0.0548], ["Ga", 0.6667, 0.6664, 0.055], ["Ga", 0.8328, 0.9993, 0.0552], ["Ga", 0.6667, 0.167, 0.0553], ["Ga", 0.8347, 0.5002, 0.0547], ["Ga", 0.9999, 0.8326, 0.055], ["Ga", 0.9999, 0.3341, 0.0549], ["N", 0.0, 0.5, 0.0689], ["N", 0.1667, 0.8333, 0.0689], ["N", 0.0, 0.0, 0.0689], ["N", 0.1667, 0.3333, 0.0689], ["N", 0.3333, 0.6667, 0.0689], ["N", 0.3333, 0.1667, 0.0689], ["N", 0.5, 0.5, 0.0689], ["N", 0.6667, 0.8333, 0.0689], ["N", 0.5, 0.0, 0.0689], ["N", 0.6667, 0.3333, 0.0689], ["N", 0.8333, 0.6667, 0.0689], ["N", 0.8333, 0.1667, 0.0689], ["Ga", 0.0, 0.5, 0.1106], ["Ga", 0.1667, 0.8333, 0.1106], ["Ga", 0.0, 0.0, 0.1106], ["Ga", 0.1667, 0.3333, 0.1106], ["Ga", 0.3333, 0.6667, 0.1106], ["Ga", 0.3333, 0.1667, 0.1106], ["Ga", 0.5, 0.5, 0.1106], ["Ga", 0.6667, 0.8333, 0.1106], ["Ga", 0.5, 0.0, 0.1106], ["Ga", 0.6667, 0.3333, 0.1106], ["Ga", 0.8333, 0.6667, 0.1106], ["Ga", 0.8333, 0.1667, 0.1106], ["N", 0.1667, 0.6667, 0.1242], ["N", 0.3333, 1.0, 0.1242], ["N", 0.1667, 0.1667, 0.1242], ["N", 0.3333, 0.5, 0.1242], ["N", 0.5, 0.8333, 0.1242], ["N", 0.5, 0.3333, 0.1242], ["N", 0.6667, 0.6667, 0.1242], ["N", 0.8333, 1.0, 0.1242], ["N", 0.6667, 0.1667, 0.1242], ["N", 0.8333, 0.5, 0.1242], ["N", 0.0, 0.8333, 0.1242], ["N", 1.0, 0.3333, 0.1242], ["Ga", 0.1667, 0.6667, 0.1658], ["Ga", 0.3333, 1.0, 0.1658], ["Ga", 0.1667, 0.1667, 0.1658], ["Ga", 0.3333, 0.5, 0.1658], ["Ga", 0.5, 0.8333, 0.1658], ["Ga", 0.5, 0.3333, 0.1658], ["Ga", 0.6667, 0.6667, 0.1658], ["Ga", 0.8333, 1.0, 0.1658], ["Ga", 0.6667, 0.1667, 0.1658], ["Ga", 0.8333, 0.5, 0.1658], ["Ga", 0.0, 0.8333, 0.1658], ["Ga", 1.0, 0.3333, 0.1658], ["N", 0.0, 0.5, 0.1795], ["N", 0.1667, 0.8333, 0.1795], ["N", 0.0, 0.0, 0.1795], ["N", 0.1667, 0.3333, 0.1795], ["N", 0.3333, 0.6667, 0.1795], ["N", 0.3333, 0.1667, 0.1795], ["N", 0.5, 0.5, 0.1795], ["N", 0.6667, 0.8333, 0.1795], ["N", 0.5, 0.0, 0.1795], ["N", 0.6667, 0.3333, 0.1795], ["N", 0.8333, 0.6667, 0.1795], ["N", 0.8333, 0.1667, 0.1795], ["Ga", 0.0, 0.5, 0.2211], ["Ga", 0.1667, 0.8333, 0.2211], ["Ga", 0.0, 0.0, 0.2211], ["Ga", 0.1667, 0.3333, 0.2211], ["Ga", 0.3333, 0.6667, 0.2211], ["Ga", 0.3333, 0.1667, 0.2211], ["Ga", 0.5, 0.5, 0.2211], ["Ga", 0.6667, 0.8333, 0.2211], ["Ga", 0.5, 0.0, 0.2211], ["Ga", 0.6667, 0.3333, 0.2211], ["Ga", 0.8333, 0.6667, 0.2211], ["Ga", 0.8333, 0.1667, 0.2211], ["N", 0.1667, 0.6667, 0.2348], ["N", 0.3333, 1.0, 0.2348], ["N", 0.1667, 0.1667, 0.2348], ["N", 0.3333, 0.5, 0.2348], ["N", 0.5, 0.8333, 0.2348], ["N", 0.5, 0.3333, 0.2348], ["N", 0.6667, 0.6667, 0.2348], ["N", 0.8333, 1.0, 0.2348], ["N", 0.6667, 0.1667, 0.2348], ["N", 0.8333, 0.5, 0.2348], ["N", 0.0, 0.8333, 0.2348], ["N", 1.0, 0.3333, 0.2348], ["H", 0.3333, 1.0, 0.2565], ["H", 0.1667, 0.1667, 0.2565], ["H", 0.3333, 0.5, 0.2565], ["H", 0.5, 0.8333, 0.2565], ["H", 0.6667, 0.6667, 0.2565], ["H", 0.6667, 0.1667, 0.2565], ["H", 0.8333, 0.5, 0.2565], ["H", 0.0, 0.8333, 0.2565], ["H", 1.0, 0.3333, 0.2565], ["O", 0.547, 0.4992, 0.854], ["O", 0.7783, 0.8215, 0.8624], ["O", 0.2147, 0.8569, 0.687], ["Sn", 0.5278, 0.3195, 0.8319], ["Hf", 0.8348, 0.3355, 0.8835], ["Sn", 0.5703, 0.8218, 0.7842], ["N", 0.992, 0.4334, 0.8535], ["N", 0.6503, 0.8601, 0.7446], ["Sn", 0.179, 0.1985, 0.6644], ["O", 0.4611, 0.1541, 0.6885], ["N", 0.3472, 0.187, 0.8597], ["O", 0.085, 0.0052, 0.8135], ["Sn", 0.0043, 0.397, 0.7225], ["Sn", 0.0255, 0.3106, 0.8238], ["N", 0.1687, 0.8004, 0.8541], ["N", 0.6542, 0.4081, 0.797], ["O", 0.6564, 0.3361, 0.6382], ["Sn", 0.6309, 0.231, 0.7141], ["O", 0.4499, 0.7195, 0.862], ["N", 0.1567, 0.3337, 0.9601], ["O", 0.8243, 0.1436, 0.9616], ["O", 0.9915, 0.9942, 0.9613], ["O", 0.186, 0.8359, 0.634], ["N", 0.6174, 0.6876, 0.8059], ["Sn", 0.6429, 0.0984, 0.8332], ["O", 0.4411, 0.6906, 0.6952], ["O", 0.9812, 0.3295, 0.9123], ["Hf", 0.1511, 0.7006, 0.7649], ["Sn", 0.1116, 0.1032, 0.7768], ["Sn", 0.0515, 0.6915, 0.6614], ["O", 0.5246, 0.5078, 0.6354], ["O", 0.0022, 0.0039, 0.6406], ["O", 0.2599, 0.4237, 0.8435], ["Sn", 0.4896, 0.6571, 0.931], ["N", 0.3379, 0.6622, 0.9587], ["O", 0.8117, 0.6575, 0.9596], ["Sn", 0.9974, 0.1764, 0.9365], ["Sn", 0.7406, 0.6297, 0.8718], ["Sn", 0.9902, 0.366, 0.6568], ["N", 0.1682, 0.5413, 0.745], ["O", 0.2219, 0.6867, 0.9087], ["N", 0.5224, 0.9537, 0.8031], ["Sn", 0.7553, 0.3081, 0.7767], ["Sn", 0.6667, 0.0277, 0.9333], ["Hf", 0.8312, 0.0275, 0.7277], ["N", 0.1556, 0.2965, 0.7914], ["N", 0.3265, 0.1628, 0.6403], ["N", 0.8252, 0.4023, 0.7373], ["O", 0.5, 0.3295, 0.9136], ["O", 0.7358, 0.6399, 0.7407], ["N", 0.3119, 0.1548, 0.96], ["N", 0.646, 0.2665, 0.857], ["O", 0.6863, 0.3443, 0.9618], ["Sn", 0.3485, 0.9995, 0.6587], ["Sn", 0.2369, 0.9827, 0.8304], ["O", 0.6617, 0.815, 0.9584], ["O", 0.0253, 0.5268, 0.6323], ["Sn", 0.4416, 0.5942, 0.8321], ["N", 0.4585, 0.5086, 0.7502], ["N", 0.584, 0.159, 0.7543], ["O", 0.0442, 0.2922, 0.6903], ["O", 0.9972, 0.8549, 0.9132], ["Sn", 0.5101, 0.3412, 0.6621], ["Sn", 0.3344, 0.8335, 0.9401], ["O", 0.2951, 0.876, 0.7415], ["Sn", 0.4028, 0.02, 0.7724], ["Sn", 0.2432, 0.2907, 0.8748], ["Sn", 0.4853, 0.1598, 0.8896], ["Sn", 0.8388, 0.8255, 0.6619], ["O", 0.662, 0.1792, 0.9109], ["O", 0.024, 0.5227, 0.959], ["O", 0.5087, 0.9887, 0.9614], ["O", 0.8194, 0.9672, 0.6869], ["O", 0.717, 0.1207, 0.6977], ["O", 0.9165, 0.2136, 0.7445], ["Sn", 0.5716, 0.6722, 0.7214], ["Sn", 0.329, 0.3221, 0.9389], ["O", 0.2335, 0.8648, 0.7949], ["Sn", 0.878, 0.0148, 0.8731], ["O", 0.3485, 0.6365, 0.7959], ["O", 0.8361, 0.1873, 0.6378], ["O", 0.1828, 0.8506, 0.9606], ["O", 0.4685, 0.9954, 0.8638], ["Sn", 0.2756, 0.4724, 0.7669], ["N", 0.8213, 0.2169, 0.8065], ["N", 0.8318, 0.0023, 0.9159], ["O", 0.7811, 0.122, 0.8647], ["O", 0.6558, 0.4129, 0.6963], ["O", 0.5063, 0.847, 0.915], ["O", 0.6631, 0.6635, 0.6841], ["O", 0.2496, 0.0723, 0.7551], ["O", 0.3304, 0.9824, 0.9121], ["Sn", 0.0204, 0.6154, 0.8359], ["O", 0.8815, 0.6928, 0.6378], ["O", 0.1394, 0.0646, 0.6955], ["O", 0.0188, 0.573, 0.7955], ["N", 0.3248, 0.4732, 0.9115], ["O", 0.6717, 0.6525, 0.913], ["O", 0.5085, 0.4989, 0.9591], ["Sn", 0.6846, 0.016, 0.6601], ["O", 0.3577, 0.3702, 0.6791], ["Sn", 0.6245, 0.5494, 0.7764], ["Sn", 0.1568, 0.4992, 0.9343], ["Sn", 0.1711, 0.9999, 0.9332], ["O", 0.8466, 0.6158, 0.8412], ["O", 0.7905, 0.4947, 0.8984], ["Sn", 0.6786, 0.474, 0.9354], ["Sn", 0.4881, 0.644, 0.6578], ["O", 0.0444, 0.1775, 0.8547], ["O", 0.1298, 0.3146, 0.6367], ["O", 0.4116, 0.1306, 0.8094], ["O", 0.02, 0.7226, 0.7397], ["O", 0.9449, 0.7638, 0.691], ["O", 0.9769, 0.9881, 0.7461], ["Hf", 0.1423, 0.924, 0.7209], ["Sn", 0.3312, 0.7953, 0.8732], ["N", 0.6713, 0.8337, 0.6399], ["Sn", 0.8366, 0.8283, 0.9366], ["Sn", 0.8402, 0.5743, 0.7145], ["N", 0.9742, 0.5128, 0.6875], ["N", 0.5082, 0.9897, 0.6402], ["O", 0.3333, 0.6395, 0.6363], ["N", 0.1591, 0.1696, 0.9115]]}, "structure_after_r2scan": {"lattice_angstrom": [[9.567, 5.524, 0.0], [-9.567, 5.524, 0.0], [0.0, 0.0, 46.98]], "sites_fractional": [["Ga", 0.0032, 0.5063, 0.5935], ["Ga", 0.1696, 0.8351, 0.5947], ["Ga", 0.0013, 0.0015, 0.5998], ["Ga", 0.1659, 0.3346, 0.5973], ["Ga", 0.3346, 0.666, 0.5978], ["Ga", 0.3326, 0.1665, 0.5985], ["Ga", 0.5029, 0.4999, 0.5958], ["Ga", 0.6668, 0.8344, 0.5984], ["Ga", 0.5023, 0.9984, 0.5993], ["Ga", 0.6638, 0.3328, 0.5993], ["Ga", 0.838, 0.6685, 0.5983], ["Ga", 0.834, 0.1705, 0.5968], ["N", 0.1721, 0.6701, 0.5821], ["N", 0.3382, 0.0031, 0.5839], ["N", 0.1653, 0.1667, 0.5846], ["N", 0.3335, 0.4977, 0.5835], ["N", 0.5014, 0.8331, 0.5837], ["N", 0.4986, 0.3315, 0.5835], ["N", 0.6718, 0.67, 0.5842], ["N", 0.8353, 0.0028, 0.5849], ["N", 0.6668, 0.1677, 0.5843], ["N", 0.8314, 0.5005, 0.5839], ["N", 0.0016, 0.8369, 0.5838], ["N", 0.0003, 0.3355, 0.5833], ["Ga", 0.1686, 0.6677, 0.5412], ["Ga", 0.3353, 0.0013, 0.5423], ["Ga", 0.1665, 0.1662, 0.5427], ["Ga", 0.3332, 0.4997, 0.5421], ["Ga", 0.5003, 0.8336, 0.5425], ["Ga", 0.4998, 0.3326, 0.5423], ["Ga", 0.6679, 0.6678, 0.5424], ["Ga", 0.8338, 0.0001, 0.5428], ["Ga", 0.6661, 0.1668, 0.5427], ["Ga", 0.8316, 0.4999, 0.5422], ["Ga", 0.9996, 0.8341, 0.5422], ["Ga", 0.0001, 0.3329, 0.5416], ["N", 0.0, 0.5, 0.5283], ["N", 0.1667, 0.8333, 0.5283], ["N", 0.0, 0.0, 0.5283], ["N", 0.1667, 0.3333, 0.5283], ["N", 0.3333, 0.6667, 0.5283], ["N", 0.3333, 0.1667, 0.5283], ["N", 0.5, 0.5, 0.5283], ["N", 0.6667, 0.8333, 0.5283], ["N", 0.5, 0.0, 0.5283], ["N", 0.6667, 0.3333, 0.5283], ["N", 0.8333, 0.6667, 0.5283], ["N", 0.8333, 0.1667, 0.5283], ["Ga", 0.0, 0.5, 0.4867], ["Ga", 0.1667, 0.8333, 0.4867], ["Ga", 0.0, 0.0, 0.4867], ["Ga", 0.1667, 0.3333, 0.4867], ["Ga", 0.3333, 0.6667, 0.4867], ["Ga", 0.3333, 0.1667, 0.4867], ["Ga", 0.5, 0.5, 0.4867], ["Ga", 0.6667, 0.8333, 0.4867], ["Ga", 0.5, 0.0, 0.4867], ["Ga", 0.6667, 0.3333, 0.4867], ["Ga", 0.8333, 0.6667, 0.4867], ["Ga", 0.8333, 0.1667, 0.4867], ["N", 0.1667, 0.6667, 0.473], ["N", 0.3333, 1.0, 0.473], ["N", 0.1667, 0.1667, 0.473], ["N", 0.3333, 0.5, 0.473], ["N", 0.5, 0.8333, 0.473], ["N", 0.5, 0.3333, 0.473], ["N", 0.6667, 0.6667, 0.473], ["N", 0.8333, 1.0, 0.473], ["N", 0.6667, 0.1667, 0.473], ["N", 0.8333, 0.5, 0.473], ["N", 0.0, 0.8333, 0.473], ["N", 1.0, 0.3333, 0.473], ["Ga", 0.1667, 0.6667, 0.4314], ["Ga", 0.3333, 1.0, 0.4314], ["Ga", 0.1667, 0.1667, 0.4314], ["Ga", 0.3333, 0.5, 0.4314], ["Ga", 0.5, 0.8333, 0.4314], ["Ga", 0.5, 0.3333, 0.4314], ["Ga", 0.6667, 0.6667, 0.4314], ["Ga", 0.8333, 1.0, 0.4314], ["Ga", 0.6667, 0.1667, 0.4314], ["Ga", 0.8333, 0.5, 0.4314], ["Ga", 0.0, 0.8333, 0.4314], ["Ga", 1.0, 0.3333, 0.4314], ["N", 0.0, 0.5, 0.4178], ["N", 0.1667, 0.8333, 0.4178], ["N", 0.0, 0.0, 0.4178], ["N", 0.1667, 0.3333, 0.4178], ["N", 0.3333, 0.6667, 0.4178], ["N", 0.3333, 0.1667, 0.4178], ["N", 0.5, 0.5, 0.4178], ["N", 0.6667, 0.8333, 0.4178], ["N", 0.5, 0.0, 0.4178], ["N", 0.6667, 0.3333, 0.4178], ["N", 0.8333, 0.6667, 0.4178], ["N", 0.8333, 0.1667, 0.4178], ["Ga", 0.0, 0.5, 0.3761], ["Ga", 0.1667, 0.8333, 0.3761], ["Ga", 0.0, 0.0, 0.3761], ["Ga", 0.1667, 0.3333, 0.3761], ["Ga", 0.3333, 0.6667, 0.3761], ["Ga", 0.3333, 0.1667, 0.3761], ["Ga", 0.5, 0.5, 0.3761], ["Ga", 0.6667, 0.8333, 0.3761], ["Ga", 0.5, 0.0, 0.3761], ["Ga", 0.6667, 0.3333, 0.3761], ["Ga", 0.8333, 0.6667, 0.3761], ["Ga", 0.8333, 0.1667, 0.3761], ["N", 0.1667, 0.6667, 0.3625], ["N", 0.3333, 1.0, 0.3625], ["N", 0.1667, 0.1667, 0.3625], ["N", 0.3333, 0.5, 0.3625], ["N", 0.5, 0.8333, 0.3625], ["N", 0.5, 0.3333, 0.3625], ["N", 0.6667, 0.6667, 0.3625], ["N", 0.8333, 1.0, 0.3625], ["N", 0.6667, 0.1667, 0.3625], ["N", 0.8333, 0.5, 0.3625], ["N", 0.0, 0.8333, 0.3625], ["N", 1.0, 0.3333, 0.3625], ["H", 0.3333, 1.0, 0.3408], ["H", 0.1667, 0.1667, 0.3408], ["H", 0.3333, 0.5, 0.3408], ["H", 0.5, 0.8333, 0.3408], ["H", 0.6667, 0.6667, 0.3408], ["H", 0.6667, 0.1667, 0.3408], ["H", 0.8333, 0.5, 0.3408], ["H", 0.0, 0.8333, 0.3408], ["H", 1.0, 0.3333, 0.3408], ["Ga", 0.0006, 0.5008, 0.9973], ["Ga", 0.1662, 0.8325, 0.0004], ["Ga", 0.9993, 0.0007, 0.0015], ["Ga", 0.1611, 0.3313, 0.0002], ["Ga", 0.3321, 0.6633, 0.9993], ["Ga", 0.3293, 0.1626, 0.9987], ["Ga", 0.499, 0.498, 0.0003], ["Ga", 0.6633, 0.8297, 0.9997], ["Ga", 0.5, 0.0005, 0.0012], ["Ga", 0.6668, 0.3347, 0.9997], ["Ga", 0.8313, 0.6627, 0.9995], ["Ga", 0.8301, 0.1661, 0.001], ["N", 0.1674, 0.6667, 0.0133], ["N", 0.3329, 0.999, 0.0139], ["N", 0.1639, 0.1661, 0.0143], ["N", 0.3324, 0.4977, 0.0134], ["N", 0.4993, 0.8315, 0.0134], ["N", 0.4974, 0.3314, 0.0132], ["N", 0.6654, 0.665, 0.0133], ["N", 0.8292, 0.9965, 0.0136], ["N", 0.6649, 0.1672, 0.0137], ["N", 0.8356, 0.5012, 0.0132], ["N", 0.9978, 0.8311, 0.0129], ["N", 0.9957, 0.3333, 0.0136], ["Ga", 0.1666, 0.6662, 0.0548], ["Ga", 0.3333, 0.0003, 0.0552], ["Ga", 0.1669, 0.1672, 0.0554], ["Ga", 0.3333, 0.4997, 0.0551], ["Ga", 0.4997, 0.8327, 0.0551], ["Ga", 0.4994, 0.3327, 0.0548], ["Ga", 0.6666, 0.6664, 0.0552], ["Ga", 0.8326, 0.9994, 0.0553], ["Ga", 0.6665, 0.1671, 0.0554], ["Ga", 0.8345, 0.5003, 0.0548], ["Ga", 0.9997, 0.8326, 0.0551], ["Ga", 0.9997, 0.3341, 0.055], ["N", 0.0, 0.5, 0.0689], ["N", 0.1667, 0.8333, 0.0689], ["N", 0.0, 0.0, 0.0689], ["N", 0.1667, 0.3333, 0.0689], ["N", 0.3333, 0.6667, 0.0689], ["N", 0.3333, 0.1667, 0.0689], ["N", 0.5, 0.5, 0.0689], ["N", 0.6667, 0.8333, 0.0689], ["N", 0.5, 0.0, 0.0689], ["N", 0.6667, 0.3333, 0.0689], ["N", 0.8333, 0.6667, 0.0689], ["N", 0.8333, 0.1667, 0.0689], ["Ga", 0.0, 0.5, 0.1106], ["Ga", 0.1667, 0.8333, 0.1106], ["Ga", 0.0, 0.0, 0.1106], ["Ga", 0.1667, 0.3333, 0.1106], ["Ga", 0.3333, 0.6667, 0.1106], ["Ga", 0.3333, 0.1667, 0.1106], ["Ga", 0.5, 0.5, 0.1106], ["Ga", 0.6667, 0.8333, 0.1106], ["Ga", 0.5, 0.0, 0.1106], ["Ga", 0.6667, 0.3333, 0.1106], ["Ga", 0.8333, 0.6667, 0.1106], ["Ga", 0.8333, 0.1667, 0.1106], ["N", 0.1667, 0.6667, 0.1242], ["N", 0.3333, 1.0, 0.1242], ["N", 0.1667, 0.1667, 0.1242], ["N", 0.3333, 0.5, 0.1242], ["N", 0.5, 0.8333, 0.1242], ["N", 0.5, 0.3333, 0.1242], ["N", 0.6667, 0.6667, 0.1242], ["N", 0.8333, 1.0, 0.1242], ["N", 0.6667, 0.1667, 0.1242], ["N", 0.8333, 0.5, 0.1242], ["N", 0.0, 0.8333, 0.1242], ["N", 1.0, 0.3333, 0.1242], ["Ga", 0.1667, 0.6667, 0.1658], ["Ga", 0.3333, 1.0, 0.1658], ["Ga", 0.1667, 0.1667, 0.1658], ["Ga", 0.3333, 0.5, 0.1658], ["Ga", 0.5, 0.8333, 0.1658], ["Ga", 0.5, 0.3333, 0.1658], ["Ga", 0.6667, 0.6667, 0.1658], ["Ga", 0.8333, 1.0, 0.1658], ["Ga", 0.6667, 0.1667, 0.1658], ["Ga", 0.8333, 0.5, 0.1658], ["Ga", 0.0, 0.8333, 0.1658], ["Ga", 1.0, 0.3333, 0.1658], ["N", 0.0, 0.5, 0.1795], ["N", 0.1667, 0.8333, 0.1795], ["N", 0.0, 0.0, 0.1795], ["N", 0.1667, 0.3333, 0.1795], ["N", 0.3333, 0.6667, 0.1795], ["N", 0.3333, 0.1667, 0.1795], ["N", 0.5, 0.5, 0.1795], ["N", 0.6667, 0.8333, 0.1795], ["N", 0.5, 0.0, 0.1795], ["N", 0.6667, 0.3333, 0.1795], ["N", 0.8333, 0.6667, 0.1795], ["N", 0.8333, 0.1667, 0.1795], ["Ga", 0.0, 0.5, 0.2211], ["Ga", 0.1667, 0.8333, 0.2211], ["Ga", 0.0, 0.0, 0.2211], ["Ga", 0.1667, 0.3333, 0.2211], ["Ga", 0.3333, 0.6667, 0.2211], ["Ga", 0.3333, 0.1667, 0.2211], ["Ga", 0.5, 0.5, 0.2211], ["Ga", 0.6667, 0.8333, 0.2211], ["Ga", 0.5, 0.0, 0.2211], ["Ga", 0.6667, 0.3333, 0.2211], ["Ga", 0.8333, 0.6667, 0.2211], ["Ga", 0.8333, 0.1667, 0.2211], ["N", 0.1667, 0.6667, 0.2348], ["N", 0.3333, 1.0, 0.2348], ["N", 0.1667, 0.1667, 0.2348], ["N", 0.3333, 0.5, 0.2348], ["N", 0.5, 0.8333, 0.2348], ["N", 0.5, 0.3333, 0.2348], ["N", 0.6667, 0.6667, 0.2348], ["N", 0.8333, 1.0, 0.2348], ["N", 0.6667, 0.1667, 0.2348], ["N", 0.8333, 0.5, 0.2348], ["N", 0.0, 0.8333, 0.2348], ["N", 1.0, 0.3333, 0.2348], ["H", 0.3333, 1.0, 0.2565], ["H", 0.1667, 0.1667, 0.2565], ["H", 0.3333, 0.5, 0.2565], ["H", 0.5, 0.8333, 0.2565], ["H", 0.6667, 0.6667, 0.2565], ["H", 0.6667, 0.1667, 0.2565], ["H", 0.8333, 0.5, 0.2565], ["H", 0.0, 0.8333, 0.2565], ["H", 1.0, 0.3333, 0.2565], ["O", 0.5443, 0.505, 0.8543], ["O", 0.7824, 0.8279, 0.8612], ["O", 0.2082, 0.857, 0.6869], ["Sn", 0.524, 0.3235, 0.8323], ["Hf", 0.8306, 0.3385, 0.8841], ["Sn", 0.5567, 0.8221, 0.7838], ["N", 0.9858, 0.436, 0.8537], ["N", 0.6387, 0.8603, 0.7442], ["Sn", 0.1765, 0.1944, 0.663], ["O", 0.4558, 0.1536, 0.6879], ["N", 0.3424, 0.1909, 0.86], ["O", 0.076, 0.0105, 0.8135], ["Sn", 0.9935, 0.4, 0.7228], ["Sn", 0.0158, 0.3134, 0.8233], ["N", 0.1617, 0.8058, 0.8541], ["N", 0.6448, 0.4085, 0.7967], ["O", 0.6532, 0.3354, 0.6378], ["Sn", 0.6231, 0.233, 0.7138], ["O", 0.4398, 0.7237, 0.861], ["N", 0.1535, 0.3341, 0.9599], ["O", 0.8209, 0.1444, 0.9615], ["O", 0.988, 0.9944, 0.9612], ["O", 0.1815, 0.835, 0.6339], ["N", 0.6105, 0.692, 0.8057], ["Sn", 0.6357, 0.0991, 0.8333], ["O", 0.4321, 0.6857, 0.6947], ["O", 0.978, 0.3296, 0.9121], ["Hf", 0.1433, 0.7034, 0.7651], ["Sn", 0.1011, 0.1057, 0.7764], ["Sn", 0.0443, 0.6918, 0.6613], ["O", 0.5225, 0.5076, 0.6351], ["O", 0.9995, 0.0039, 0.6403], ["O", 0.2592, 0.4255, 0.8425], ["Sn", 0.4856, 0.6572, 0.9312], ["N", 0.3344, 0.6626, 0.9584], ["O", 0.8089, 0.6589, 0.9593], ["Sn", 0.9933, 0.1765, 0.9367], ["Sn", 0.7375, 0.6348, 0.8716], ["Sn", 0.9858, 0.366, 0.657], ["N", 0.1588, 0.5442, 0.7448], ["O", 0.2164, 0.6881, 0.9087], ["N", 0.5148, 0.9595, 0.8025], ["Sn", 0.7446, 0.3062, 0.7763], ["Sn", 0.6631, 0.0277, 0.9334], ["Hf", 0.818, 0.0305, 0.7275], ["N", 0.1406, 0.299, 0.7902], ["N", 0.324, 0.161, 0.6395], ["N", 0.8145, 0.4045, 0.7374], ["O", 0.4973, 0.333, 0.9133], ["O", 0.7263, 0.6392, 0.7409], ["N", 0.3102, 0.1553, 0.9594], ["N", 0.6409, 0.2683, 0.8571], ["O", 0.6798, 0.3446, 0.9614], ["Sn", 0.3439, 0.9977, 0.6584], ["Sn", 0.2286, 0.9877, 0.8302], ["O", 0.6583, 0.8162, 0.9583], ["O", 0.0232, 0.5273, 0.6326], ["Sn", 0.4376, 0.5984, 0.832], ["N", 0.4501, 0.5105, 0.7505], ["N", 0.5729, 0.1619, 0.7538], ["O", 0.0339, 0.2959, 0.6913], ["O", 0.9925, 0.8554, 0.9131], ["Sn", 0.5062, 0.3405, 0.6613], ["Sn", 0.3312, 0.834, 0.9401], ["O", 0.2867, 0.8791, 0.7417], ["Sn", 0.3935, 0.0252, 0.7725], ["Sn", 0.2398, 0.296, 0.8748], ["Sn", 0.481, 0.162, 0.8897], ["Sn", 0.834, 0.8282, 0.662], ["O", 0.6575, 0.1782, 0.9107], ["O", 0.018, 0.5197, 0.959], ["O", 0.5048, 0.9885, 0.9613], ["O", 0.8126, 0.969, 0.687], ["O", 0.7072, 0.1199, 0.6978], ["O", 0.9013, 0.2156, 0.7447], ["Sn", 0.5641, 0.6729, 0.7214], ["Sn", 0.3248, 0.3225, 0.9387], ["O", 0.2241, 0.8691, 0.7951], ["Sn", 0.8757, 0.0199, 0.8732], ["O", 0.3432, 0.6434, 0.7952], ["O", 0.8321, 0.1876, 0.6379], ["O", 0.1797, 0.8506, 0.9605], ["O", 0.4627, 0.9977, 0.8638], ["Sn", 0.2671, 0.4765, 0.7667], ["N", 0.8117, 0.2174, 0.8063], ["N", 0.8272, 0.0028, 0.9157], ["O", 0.7761, 0.123, 0.8643], ["O", 0.6479, 0.4144, 0.696], ["O", 0.5027, 0.8468, 0.9149], ["O", 0.6593, 0.6654, 0.6844], ["O", 0.2394, 0.076, 0.7548], ["O", 0.3254, 0.9822, 0.9118], ["Sn", 0.0156, 0.619, 0.8364], ["O", 0.8768, 0.6943, 0.638], ["O", 0.1346, 0.0663, 0.6952], ["O", 0.0176, 0.5753, 0.7963], ["N", 0.3209, 0.4748, 0.9109], ["O", 0.6684, 0.6572, 0.9126], ["O", 0.5045, 0.5006, 0.9587], ["Sn", 0.6792, 0.0163, 0.6599], ["O", 0.3519, 0.3674, 0.678], ["Sn", 0.6172, 0.5522, 0.7767], ["Sn", 0.1531, 0.4996, 0.9345], ["Sn", 0.1664, 0.9999, 0.9334], ["O", 0.8392, 0.6163, 0.8405], ["O", 0.7862, 0.4963, 0.8984], ["Sn", 0.6744, 0.4764, 0.9355], ["Sn", 0.485, 0.6433, 0.6575], ["O", 0.0405, 0.1842, 0.8547], ["O", 0.1248, 0.313, 0.6369], ["O", 0.401, 0.1371, 0.809], ["O", 0.012, 0.7235, 0.7398], ["O", 0.94, 0.7681, 0.6913], ["O", 0.9654, 0.9922, 0.7459], ["Hf", 0.1345, 0.9243, 0.7205], ["Sn", 0.323, 0.8, 0.8734], ["N", 0.6677, 0.8342, 0.6396], ["Sn", 0.833, 0.8302, 0.9367], ["Sn", 0.8315, 0.576, 0.7142], ["N", 0.9647, 0.5152, 0.6875], ["N", 0.5038, 0.989, 0.6399], ["O", 0.3313, 0.6397, 0.6359], ["N", 0.154, 0.1695, 0.9112]]}, "definitions": "The barrier for holes is the channel's valence edge less the insulator's, and that for electrons is the insulator's conduction edge less the channel's. By our own rule, the glass's valence edge passes over one filled level for every 20 anions, which in oxides usually puts it 0.2 to 0.7 eV under the highest, and with nitrogen can put it further. Its conduction edge passes over up to as many empty levels that are spread over fewer than ten atoms.", "notes_on_the_results": {"known_limit": "Against 12 measured cases on GaN and SiC, ten of this method's conduction edges were within about 0.8 eV, as often high as low. MgO's was about 3 eV too low, and that of an oxide of Al and Ti 1.5 eV too high. So a change in the barrier for electrons between insulators was no better than predicting none. "}, "run_times": ["r²SCAN and HSE06 on the channel's crystal (4 atoms): 11 s on 16 vCPUs (Intel Xeon).", "melt, quench and vibrations of the glass with PET-MAD, 6 runs (112 atoms): 2,591 to 2,926 s each on 4 vCPUs (AMD EPYC).", "r²SCAN relaxation of the glass in the DFT code, 6 runs (112 atoms): 140 to 654 s each on 16 vCPUs (AMD EPYC, Intel Xeon).", "levels of the glass in the DFT code, once with HSE06 and twice with dielectric-dependent PBE0, 5 runs (112 atoms): 381 to 610 s each on 16 vCPUs (AMD EPYC, Intel Xeon).", "melt and quench of the insulator on the channel with PET-MAD, 10 runs (291 atoms): 1,044 to 2,365 s each on 16 vCPUs (AMD EPYC).", "r²SCAN relaxation of the stack in the DFT code, 10 runs (381 atoms): 440 to 945 s each on 16 vCPUs (AMD EPYC, Intel Xeon)."]}